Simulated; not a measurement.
{"formula": "NiTe2O5", "space_group": "Pnma", "property": "relaxed structure and formation energy", "method": {"name": "r²SCAN+U (U = 2.4 eV on Ni)", "program": "our DFT code", "known_error": "On oxides and halides with a U in our tests, it missed measured formation enthalpies by 0.03 eV per atom and volumes by 1% on average. Its competing phases and elements may have used any of our builds. Put on one zero, their energies agreed within 0.13 meV per atom in nine of ten, but about one magnetic run in fifty ended in another state."}, "notes": ["A learned potential took the relaxation's first steps, and DFT finished it. No distortion of lower symmetry was looked for, except any that an order of spins or orbitals brings, so the crystal may be unstable against one.", "The values with spin–orbit coupling rest on a further run, with no atom moved and the spins started along c. All the others leave it out. In our tests on six compounds, our DFT code and VASP differed by 0.01 eV per atom on average in the coupling's effect on the formation energy.", "The hull is built from a list of measured and predicted phases of these elements, in the same method. Most of those were relaxed by a learned potential and then loosely by DFT, which in a few left the potential's cell as it was.", "The energies of the metals with a U, and of O₂, F₂ and Cl₂, each have a shift that is fitted to measured formation enthalpies.", "A label such as Te1 counts that element's sites, in the structure's order.", "The formation energy is relative to Ni's fitted energy, trigonal Te and O₂'s fitted energy.", "Our list of phases has no other structure of this formula, so none was compared.", "In our tests on oxides of divalent Mn or Ni, the gap in r²SCAN with a U was mostly too narrow, by up to 1.8 eV.", "r²SCAN+U can choose the wrong magnetic order, or give one to a crystal that really has none."], "values": {"formation_energy_eV_per_atom": -1.204, "energy_above_hull_meV_per_atom": 8, "band_gap_eV": 3.1, "gap_is_direct": true, "least_direct_gap_eV": 3.1, "density_g_per_cm3": 5.68, "volume_Å3_per_atom": 14.39, "magnetic_order": "antiferromagnetic", "kind_of_order_is_decided_in_this_method": true, "net_moment_μB_per_formula_unit": 0.0, "formation_energy_with_spin_orbit_eV_per_atom": -1.19, "band_gap_with_spin_orbit_eV": 3.04, "dimensions_of_bonding": 3, "is_polar": false, "nearest_neighbours_Å": {"Te–O": 1.88, "Ni–O": 2.03}, "neighbours": {"Ni": "6 O at 2.03 to 2.16 Å [NiO₆ octahedron, angles 78 to 102°]", "Te1": "5 O (1 at 1.90, 2 at 2.00 and 2 at 2.24 Å)", "Te2": "3 O (2 at 1.89 and 1 at 1.90 Å) [TeO₃ trigonal pyramid]", "Te3": "4 O (2 at 1.88, 1 at 1.95 and 1 at 2.48 Å) [TeO₃ trigonal pyramid]", "O1, O2 and O4": "1 Te at 1.88 to 1.90 Å and 2 Ni at 2.03 to 2.16 Å", "O3": "2 Te at 1.95 and 2.00 Å (138° apart)", "O5 and O6": "2 Te (1 at 1.88 to 1.89 and 1 at 2.24 to 2.48 Å) and 1 Ni at 2.07 Å"}, "shortest_distances_of_other_pairs_Å": {"Ni–Ni": 3.01}, "lowest_mixture_of_other_formulas": [{"formula": "Ni2Te3O8", "space_group": "C2/c", "share_of_atoms": 0.812, "formation_energy_eV_per_atom": -1.225, "structure_is_from": "the Materials Project"}, {"formula": "TeO2", "space_group": "P4_32_12", "share_of_atoms": 0.188, "formation_energy_eV_per_atom": -1.155, "structure_is_from": "the Materials Project"}], "energy_above_that_mixture_meV_per_atom": 8}, "measured": ["Measured at an unlisted temperature: a = 8.868 Å, b = 12.126 Å and c = 8.452 Å (Platte and Trömel, Acta Crystallographica B 37, 1276, 1981; COD 2107128). The relaxed volume is 1.3% larger. In the measured cell, the relaxed fractional coordinates put every atom within 0.03 Å of its measured place.", "The measured Néel temperature is 30 K (quoted by Moore et al., 2024).", "Measured: density 5.71 g/cm³ (single crystal).", "Measured: volume 14.20 Å³/atom (diffraction)."], "structure": {"cell": {"a": 8.915, "b": 12.133, "c": 8.511}, "sites": [["Ni", "8d", 0.0184, 0.1228, 0.0152], ["Te", "4c", 0.107, 0.25, 0.7002], ["Te", "4c", 0.3363, 0.25, 0.1811], ["Te", "8d", 0.1485, 0.5128, 0.3381], ["O", "4c", 0.1243, 0.25, 0.1541], ["O", "4c", 0.4685, 0.25, 0.6309], ["O", "8d", 0.0091, 0.6286, 0.4021], ["O", "8d", 0.1162, 0.5137, 0.1198], ["O", "8d", 0.1534, 0.6302, 0.8218], ["O", "8d", 0.1906, 0.1129, 0.8533]], "relaxed_in": "r²SCAN+U (U = 2.4 eV on Ni)", "before_relaxation": {"source": "a measured one from the Crystallography Open Database", "space_group": "Pnma", "cell": {"a": 8.868, "b": 12.126, "c": 8.452}, "sites": [["Ni", "8d", 0.0177, 0.1229, 0.0147], ["Te", "4c", 0.1063, 0.25, 0.6973], ["Te", "4c", 0.3353, 0.25, 0.1813], ["Te", "8d", 0.1488, 0.5132, 0.3396], ["O", "4c", 0.123, 0.25, 0.1554], ["O", "4c", 0.4676, 0.25, 0.6335], ["O", "8d", 0.0096, 0.6283, 0.4052], ["O", "8d", 0.1163, 0.5131, 0.1202], ["O", "8d", 0.1548, 0.631, 0.823], ["O", "8d", 0.1914, 0.1126, 0.8518]]}}, "notes_on_the_results": {"notes": ["Its formula gives only the ratio of its atoms. Judged by their distances, some form TeO3 groups.", "Through its 6 O, Ni shares edges with 2 Ni and 1 Te, and corners with 6 Te. Through its 5 O, Te1 shares edges with 2 Ni, and corners with 4 Te (Te–O–Te 134 to 138°). Through its 3 O, Te2 shares corners with 4 Ni and 2 Te (Te–O–Te 123°). Through its 4 O, Te3 shares corners with 4 Ni and 3 Te (Te–O–Te 123 to 138°).", "The relaxed crystal is itself among the listed phases, one from the Materials Project, and the Materials Project or the COD lists a sample in its space group.", "Occupations of the d shells' natural orbitals, out of 1 for each spin, with U = 2.4 eV on Ni: Ni, majority 1.00 × 3, 0.99 × 2 and minority 1.00 × 2, 0.99, 0.14, 0.12.", "The band gap is direct, at the zone-boundary point k = (0, 0, 0.5). The valence bands are as high at Γ, to within 0.01 eV. Here k is in the reciprocal axes of the conventional cell."]}, "run_times": {"relaxation_and_ground_state": ["The learned potential PET-OMat, first guess at the structure, which DFT may not use (64 atoms): 19 s on 4 vCPUs (AMD EPYC).", "Our DFT code, r²SCAN+U single point, 3 runs (64 atoms, spin-polarised): from 76 s (18 k-points) to 6.5 min (54 k-points) on 16 vCPUs, summing to 9.3 min.", "Our DFT code, r²SCAN+U relaxation (64 atoms, 18 k-points, spin-polarised, 9 steps): 7 s on one H100 GPU.", "Our DFT code, r²SCAN+U single point, 36 runs: from 15 s (64 atoms, 18 k-points, light settings) to 71 s (64 atoms, 18 k-points, spin-polarised, light settings) on 16 vCPUs (AMD EPYC), summing to 27 min.", "Our DFT code, r²SCAN+U single point with band energies (64 atoms, 54 k-points, bands at 60 k-points, spin-polarised): 2.1 min on 16 vCPUs (AMD EPYC).", "Our DFT code, r²SCAN+U single point with band energies (64 atoms, 54 k-points, bands at 25 k-points, spin-polarised): 6 s on one H100 GPU.", "Our DFT code, r²SCAN+U single point with band energies (64 atoms, 8 k-points, bands at 14 k-points, spin-polarised): 3.3 min on 4 vCPUs (AMD EPYC).", "Our DFT code, r²SCAN+U+SOC single point with band energies (64 atoms, 8 k-points, bands at 14 k-points): 12 min on 32 vCPUs (AMD EPYC).", "Together these used 17 vCPU-hours and 14 s of an H100."]}}